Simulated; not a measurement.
{"formula": "SrPdCuSb2", "space_group": "I-4m2", "property": "Mössbauer parameters", "of": {"nucleus": "121Sb"}, "method": {"name": "r²SCAN", "program": "dft", "known_error": "In our tests its isomer shifts missed 16 measured ones by 0.5 mm/s on average, and its quadrupole couplings missed 83 measured ones of various elements, three of them Sb's, by 10% in the median."}, "notes": ["The parameters are for atoms at rest. Velocities are for the γ ray of 37.13 keV. The coupling is eQVzz, for the ground level's tabulated quadrupole moment Q of −543 mb (Stone, IAEA, INDC(NDS)-0833, 2021).", "The isomer shift is against InSb, from the density at the nucleus by a straight line that is fitted to the measured shifts of 16 sites. In our tests that line put InSb itself at +0.47 mm/s, and not at zero. How well it ranks similar crystals hasn't been tested.", "Spin–orbit coupling is left out, which can move the gradients at and beside Sb. In our tests it moved some heavy elements' by next to nothing, and Bi's in Bi₂Se₃ by over half."], "values": {"sites": {"Sb": {"isomer_shift_mm_per_s": 0.84, "quadrupole_coupling_mm_per_s": -9.85, "Vzz_1e21_V_per_m2": 22.5, "asymmetry": 0.01, "Vzz_axis": "along c (towards a neighbouring Sb)"}}}, "structure": {"cell": {"a": 4.558, "c": 11.207}, "sites": [["Sr", "2a", 0, 0, 0], ["Pd", "2c", 0, 0.5, 0.25], ["Cu", "2d", 0, 0.5, 0.75], ["Sb", "4e", 0, 0, 0.3707]], "relaxed_in": "r²SCAN", "starting_structure": "a calculated one from the Alexandria database"}, "ground_state": {"method": "r²SCAN", "program": "dft", "energy_above_hull_meV_per_atom": 37, "magnetic_order": "none"}, "notes_on_the_results": {"notes": ["By Löwdin's projections, Sb's valence shell holds 1.56 s and 3.67 p electrons, of which the p orbital along the axis of Vzz holds 1.03 electrons, and the two across it 1.32 each on average. These counts move charge from anions to cations, so they compare only between sites with like neighbours, and to about 0.03 electron. In our tests such counts followed large changes of a gradient, but not always those of about 10%. In a few test crystals an s electron was worth about −19 mm/s of shift, and a p electron +1."]}, "run_times": {"this_property": ["r²SCAN single point with electric field gradients (5 atoms, 3,888 k-points): 34 s on 16 vCPUs (Intel Xeon).", "r²SCAN single point with electric field gradients (5 atoms, 1,600 k-points): 44 s on 4 vCPUs (Intel Xeon).", "r²SCAN single point (5 atoms, 864 k-points): 23 s on 4 vCPUs (AMD EPYC).", "Together these used 14 vCPU-minutes."]}}